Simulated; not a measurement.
{"series": "the passivants of one O vacancy (at O109, a vacancy of O) in a stack of amorphous Al₂O₃ on amorphous InGaZnO₄, by the passivant", "what_changes": "the passivant", "about": "These values are gathered from the members' own records, and the series may have further members that aren't given here. A pair of members is compared in the methods that have both. The methods disagree on it if two put it in opposite orders, each by more than any stated margin, and it's otherwise too close to tell if one is within that margin. Signs are counted likewise. A percentage is null where the mean size is within the margin. Agreement between methods doesn't show that they're right.", "quantities": [{"quantity": "the binding energy against the free atoms or radicals, in eV, with the Fermi level at mid-gap in amorphous InGaZnO₄", "methods_and_checks": ["Plane-wave PAW DFT, with waves that fade out about a cutoff of 510 eV and end at 561, the one k-point (¼, ¼, ¼) and 0.01 eV of Gaussian smearing. The meta-GGA r²SCAN and the screened hybrid HSE06 each relaxed all the atoms, at a fixed lattice. The learned potential PET-MAD proposed the forms. Each defect is in its lowest held charge, and a group such as OH is whole unless a note says otherwise. A layer's band edges are calculated apart, in the same functional on a k-mesh, and lined up by the potential at its inner atoms. They are the bulk material's, and lack a thin layer's confinement, though a monolayer's are those of the lone sheet. A crystal's have r²SCAN's shift from spin–orbit coupling, which nothing else has, and a glass's lie in the tails of its bands. Against 10 measured activation energies of H₂'s reaction with dangling bonds and of the H's loss, with zero-point terms, HSE06 was 0.35 eV off on average (16% of their size). That missed our marks, but beat predicting no change between like cases. The others' mean misses were: HISS 0.36 eV (17%), r²SCAN 0.39 eV (18%). At the Si and Ge of a channel, its barriers counted from H₂ in the gas were on average 0.33 eV too low (21%), and its energies to free an H atom 0.48 eV too high (18%). Some of the measured barriers count from H₂ dissolved in the oxide, which could move that first error by 0.1 eV (6%) either way. Those are all in Si, SiGe, SiC or SiO₂, and no other material's, passivant's or step's energy was checked. r²SCAN's anharmonic X–H stretches were on average 2.6% from 12 measured ones, some of them on free surfaces. That failed our check, as it did no better between like cases than predicting no change. Against 10 measured levels of dangling bonds at Si and SiC under SiO₂, HSE06 was 0.58 eV off on average (28% of the gap). That failed our check, as it did no better between like cases than predicting no change. On Si its +1/0 levels were on average 0.31 eV too low (28%), and its 0/−1 levels 0.13 eV too high (12%). On SiC those of a C adatom over a second-layer C, which may not be the measured centre, were 2.01 eV too high (62%). Against 46 measured levels of main-group defects in bulk crystals, placed in the middle of such stacks' channels, HSE06 gave a value for 43, and was 0.13 eV off on average (7% of the gap). That missed our marks, but beat predicting no change between like cases. Against 24 measured levels of transition metals placed likewise, HSE06 was 0.18 eV off on average (13% of the gap). That passed our check. Against 9 measured levels in insulators, which are less surely assigned, HSE06 gave a value for 7, and was 0.54 eV off on average (8% of the insulator's calculated gap), mostly too low. That missed our marks, but beat predicting no change between like cases. Against 36 measured valence offsets at insulators, HSE06 was 0.73 eV off on average (36% of their size), mostly too low. That missed our marks, but beat predicting no change between like cases. HSE06's isotropic hyperfine couplings were a median of 22% from 9 measured ones. That missed our marks, but beat predicting no change between like cases. For amorphous Al₂O₃ on amorphous InGaZnO₄, the HSE06 barrier for holes from amorphous InGaZnO₄ into amorphous Al₂O₃, as a mean over its interfaces, is 1.21 eV (127%) under one laboratory's measurement, and has the opposite sign, so which side's band edge is the higher is probably wrong here."], "members": [{"member": "2 F", "note": "At mid-gap HSE06 has the charge +2 when bare, and 0 with the passivant. Bare: In HSE06's charge +2 and +1 the stack has rebonded well beyond the defect, and an atom over 5 Å away has moved by over 1 Å. Its energy and levels include that rearrangement.", "HSE06": 5.97, "HISS": 6.01, "r²SCAN": 7.4}, {"member": "2 H", "note": "At mid-gap HSE06 has the charge +2 when bare, and +4 with the passivant. In HSE06's charge +4 the passivant has left the vacancy's neighbours, and bonds only to O209 and O126. That charge's energies and levels are those of the open vacancy with the passivant beside it. In HSE06's charge +1 the added atoms are a molecule, H₂, with no bond to the stack. So they don't passivate it, and their binding energy is that molecule's own bond, less the cost of its place there. In HSE06's charge 0 the added atoms are a molecule, H₂, with no bond to the stack. So they don't passivate it, and their binding energy is that molecule's own bond, less the cost of its place there. Bare: In HSE06's charge +2 and +1 the stack has rebonded well beyond the defect, and an atom over 5 Å away has moved by over 1 Å. Its energy and levels include that rearrangement. With the passivant: In charge +2 the atoms ended in different forms in HSE06 and r²SCAN, so part of their difference is one of structure. With the passivant: In HSE06's charge +4 the stack has rebonded well beyond the defect, and an atom over 5 Å away has moved by over 1 Å. Its energy and levels include that rearrangement. With the passivant: In HSE06 the far atoms' potential fits the model of charge +4 poorly, so its correction is less sure.", "HSE06": 6.6, "HISS": 6.72, "r²SCAN": 6.0}, {"member": "F", "note": "At mid-gap HSE06 has the charge +2 when bare, and +1 with the passivant. Bare: In HSE06's charge +2 and +1 the stack has rebonded well beyond the defect, and an atom over 5 Å away has moved by over 1 Å. Its energy and levels include that rearrangement.", "HSE06": 3.76, "HISS": 3.86, "r²SCAN": 4.42}, {"member": "H", "note": "At mid-gap HSE06 has the charge +2 when bare, and +3 with the passivant. In HSE06's charge +3 the passivant has left the vacancy's neighbours, and bonds only to O209. The vacancy has itself moved or spread, so that charge's energies and levels include a rearrangement, which the bare defect's may lack. Bare: In HSE06's charge +2 and +1 the stack has rebonded well beyond the defect, and an atom over 5 Å away has moved by over 1 Å. Its energy and levels include that rearrangement. With the passivant: In HSE06's charge +3 the stack has rebonded well beyond the defect, and an atom over 5 Å away has moved by over 1 Å. Its energy and levels include that rearrangement.", "HSE06": 3.73, "HISS": 3.75, "r²SCAN": 3.44}, {"member": "N", "note": "At mid-gap HSE06 has the charge +2 when bare, and +4 with the passivant. In HSE06's charge +5 the passivant has left the vacancy's neighbours, and bonds only to O256 and O126. The vacancy has itself moved or spread, so that charge's energies and levels include a rearrangement, which the bare defect's may lack. Bare: In HSE06's charge +2 and +1 the stack has rebonded well beyond the defect, and an atom over 5 Å away has moved by over 1 Å. Its energy and levels include that rearrangement. With the passivant: In HSE06 these atoms have left their sites in the clean stack, by up to 2.6 Å: in charge +5, +4 and +3, In35, O224 and O258; in charge +2, In35. The energies and levels of such a charge include that rearrangement. With the passivant: In charge +4 the atoms ended in different forms in HSE06 and r²SCAN, so part of their difference is one of structure. With the passivant: In HSE06's charge +5, +4 and +3 the stack has rebonded well beyond the defect, and an atom over 5 Å away has moved by over 1 Å. Its energy and levels include that rearrangement. With the passivant: In HSE06 the far atoms' potential fits the model of charge +5 and +3 poorly, so its correction is less sure.", "r²SCAN": 3.1}]}, {"quantity": "the energy that passivation takes up, in eV, with atoms exchanged with their elements and the Fermi level at mid-gap in amorphous InGaZnO₄", "methods_and_checks": ["Plane-wave PAW DFT, with waves that fade out about a cutoff of 510 eV and end at 561, the one k-point (¼, ¼, ¼) and 0.01 eV of Gaussian smearing. The meta-GGA r²SCAN and the screened hybrid HSE06 each relaxed all the atoms, at a fixed lattice. The learned potential PET-MAD proposed the forms. Each defect is in its lowest held charge, and a group such as OH is whole unless a note says otherwise. A layer's band edges are calculated apart, in the same functional on a k-mesh, and lined up by the potential at its inner atoms. They are the bulk material's, and lack a thin layer's confinement, though a monolayer's are those of the lone sheet. A crystal's have r²SCAN's shift from spin–orbit coupling, which nothing else has, and a glass's lie in the tails of its bands. Against 10 measured activation energies of H₂'s reaction with dangling bonds and of the H's loss, with zero-point terms, HSE06 was 0.35 eV off on average (16% of their size). That missed our marks, but beat predicting no change between like cases. The others' mean misses were: HISS 0.36 eV (17%), r²SCAN 0.39 eV (18%). At the Si and Ge of a channel, its barriers counted from H₂ in the gas were on average 0.33 eV too low (21%), and its energies to free an H atom 0.48 eV too high (18%). Some of the measured barriers count from H₂ dissolved in the oxide, which could move that first error by 0.1 eV (6%) either way. Those are all in Si, SiGe, SiC or SiO₂, and no other material's, passivant's or step's energy was checked. r²SCAN's anharmonic X–H stretches were on average 2.6% from 12 measured ones, some of them on free surfaces. That failed our check, as it did no better between like cases than predicting no change. Against 10 measured levels of dangling bonds at Si and SiC under SiO₂, HSE06 was 0.58 eV off on average (28% of the gap). That failed our check, as it did no better between like cases than predicting no change. On Si its +1/0 levels were on average 0.31 eV too low (28%), and its 0/−1 levels 0.13 eV too high (12%). On SiC those of a C adatom over a second-layer C, which may not be the measured centre, were 2.01 eV too high (62%). Against 46 measured levels of main-group defects in bulk crystals, placed in the middle of such stacks' channels, HSE06 gave a value for 43, and was 0.13 eV off on average (7% of the gap). That missed our marks, but beat predicting no change between like cases. Against 24 measured levels of transition metals placed likewise, HSE06 was 0.18 eV off on average (13% of the gap). That passed our check. Against 9 measured levels in insulators, which are less surely assigned, HSE06 gave a value for 7, and was 0.54 eV off on average (8% of the insulator's calculated gap), mostly too low. That missed our marks, but beat predicting no change between like cases. Against 36 measured valence offsets at insulators, HSE06 was 0.73 eV off on average (36% of their size), mostly too low. That missed our marks, but beat predicting no change between like cases. HSE06's isotropic hyperfine couplings were a median of 22% from 9 measured ones. That missed our marks, but beat predicting no change between like cases. For amorphous Al₂O₃ on amorphous InGaZnO₄, the HSE06 barrier for holes from amorphous InGaZnO₄ into amorphous Al₂O₃, as a mean over its interfaces, is 1.21 eV (127%) under one laboratory's measurement, and has the opposite sign, so which side's band edge is the higher is probably wrong here."], "members": [{"member": "2 F", "note": "At mid-gap HSE06 has the charge +2 when bare, and 0 with the passivant. Bare: In HSE06's charge +2 and +1 the stack has rebonded well beyond the defect, and an atom over 5 Å away has moved by over 1 Å. Its energy and levels include that rearrangement.", "HSE06": -4.42, "HISS": -4.72, "r²SCAN": -5.69}, {"member": "2 H", "note": "At mid-gap HSE06 has the charge +2 when bare, and +4 with the passivant. In HSE06's charge +4 the passivant has left the vacancy's neighbours, and bonds only to O209 and O126. That charge's energies and levels are those of the open vacancy with the passivant beside it. In HSE06's charge +1 the added atoms are a molecule, H₂, with no bond to the stack. So they don't passivate it, and their binding energy is that molecule's own bond, less the cost of its place there. In HSE06's charge 0 the added atoms are a molecule, H₂, with no bond to the stack. So they don't passivate it, and their binding energy is that molecule's own bond, less the cost of its place there. Bare: In HSE06's charge +2 and +1 the stack has rebonded well beyond the defect, and an atom over 5 Å away has moved by over 1 Å. Its energy and levels include that rearrangement. With the passivant: In charge +2 the atoms ended in different forms in HSE06 and r²SCAN, so part of their difference is one of structure. With the passivant: In HSE06's charge +4 the stack has rebonded well beyond the defect, and an atom over 5 Å away has moved by over 1 Å. Its energy and levels include that rearrangement. With the passivant: In HSE06 the far atoms' potential fits the model of charge +4 poorly, so its correction is less sure.", "HSE06": -2.07, "HISS": -2.19, "r²SCAN": -1.33}, {"member": "F", "note": "At mid-gap HSE06 has the charge +2 when bare, and +1 with the passivant. Bare: In HSE06's charge +2 and +1 the stack has rebonded well beyond the defect, and an atom over 5 Å away has moved by over 1 Å. Its energy and levels include that rearrangement.", "HSE06": -2.99, "HISS": -3.21, "r²SCAN": -3.56}, {"member": "H", "note": "At mid-gap HSE06 has the charge +2 when bare, and +3 with the passivant. In HSE06's charge +3 the passivant has left the vacancy's neighbours, and bonds only to O209. The vacancy has itself moved or spread, so that charge's energies and levels include a rearrangement, which the bare defect's may lack. Bare: In HSE06's charge +2 and +1 the stack has rebonded well beyond the defect, and an atom over 5 Å away has moved by over 1 Å. Its energy and levels include that rearrangement. With the passivant: In HSE06's charge +3 the stack has rebonded well beyond the defect, and an atom over 5 Å away has moved by over 1 Å. Its energy and levels include that rearrangement.", "HSE06": -1.47, "HISS": -1.48, "r²SCAN": -1.11}, {"member": "N", "note": "At mid-gap HSE06 has the charge +2 when bare, and +4 with the passivant. In HSE06's charge +5 the passivant has left the vacancy's neighbours, and bonds only to O256 and O126. The vacancy has itself moved or spread, so that charge's energies and levels include a rearrangement, which the bare defect's may lack. Bare: In HSE06's charge +2 and +1 the stack has rebonded well beyond the defect, and an atom over 5 Å away has moved by over 1 Å. Its energy and levels include that rearrangement. With the passivant: In HSE06 these atoms have left their sites in the clean stack, by up to 2.6 Å: in charge +5, +4 and +3, In35, O224 and O258; in charge +2, In35. The energies and levels of such a charge include that rearrangement. With the passivant: In charge +4 the atoms ended in different forms in HSE06 and r²SCAN, so part of their difference is one of structure. With the passivant: In HSE06's charge +5, +4 and +3 the stack has rebonded well beyond the defect, and an atom over 5 Å away has moved by over 1 Å. Its energy and levels include that rearrangement. With the passivant: In HSE06 the far atoms' potential fits the model of charge +5 and +3 poorly, so its correction is less sure.", "r²SCAN": 1.69}]}, {"quantity": "the level +2/+1 with the passivant, in eV over the valence edge of amorphous InGaZnO₄", "methods_and_checks": ["Plane-wave PAW DFT, with waves that fade out about a cutoff of 510 eV and end at 561, the one k-point (¼, ¼, ¼) and 0.01 eV of Gaussian smearing. The meta-GGA r²SCAN and the screened hybrid HSE06 each relaxed all the atoms, at a fixed lattice. The learned potential PET-MAD proposed the forms. Each defect is in its lowest held charge, and a group such as OH is whole unless a note says otherwise. A layer's band edges are calculated apart, in the same functional on a k-mesh, and lined up by the potential at its inner atoms. They are the bulk material's, and lack a thin layer's confinement, though a monolayer's are those of the lone sheet. A crystal's have r²SCAN's shift from spin–orbit coupling, which nothing else has, and a glass's lie in the tails of its bands. Against 10 measured activation energies of H₂'s reaction with dangling bonds and of the H's loss, with zero-point terms, HSE06 was 0.35 eV off on average (16% of their size). That missed our marks, but beat predicting no change between like cases. The others' mean misses were: HISS 0.36 eV (17%), r²SCAN 0.39 eV (18%). At the Si and Ge of a channel, its barriers counted from H₂ in the gas were on average 0.33 eV too low (21%), and its energies to free an H atom 0.48 eV too high (18%). Some of the measured barriers count from H₂ dissolved in the oxide, which could move that first error by 0.1 eV (6%) either way. Those are all in Si, SiGe, SiC or SiO₂, and no other material's, passivant's or step's energy was checked. r²SCAN's anharmonic X–H stretches were on average 2.6% from 12 measured ones, some of them on free surfaces. That failed our check, as it did no better between like cases than predicting no change. Against 10 measured levels of dangling bonds at Si and SiC under SiO₂, HSE06 was 0.58 eV off on average (28% of the gap). That failed our check, as it did no better between like cases than predicting no change. On Si its +1/0 levels were on average 0.31 eV too low (28%), and its 0/−1 levels 0.13 eV too high (12%). On SiC those of a C adatom over a second-layer C, which may not be the measured centre, were 2.01 eV too high (62%). Against 46 measured levels of main-group defects in bulk crystals, placed in the middle of such stacks' channels, HSE06 gave a value for 43, and was 0.13 eV off on average (7% of the gap). That missed our marks, but beat predicting no change between like cases. Against 24 measured levels of transition metals placed likewise, HSE06 was 0.18 eV off on average (13% of the gap). That passed our check. Against 9 measured levels in insulators, which are less surely assigned, HSE06 gave a value for 7, and was 0.54 eV off on average (8% of the insulator's calculated gap), mostly too low. That missed our marks, but beat predicting no change between like cases. Against 36 measured valence offsets at insulators, HSE06 was 0.73 eV off on average (36% of their size), mostly too low. That missed our marks, but beat predicting no change between like cases. HSE06's isotropic hyperfine couplings were a median of 22% from 9 measured ones. That missed our marks, but beat predicting no change between like cases. For amorphous Al₂O₃ on amorphous InGaZnO₄, the HSE06 barrier for holes from amorphous InGaZnO₄ into amorphous Al₂O₃, as a mean over its interfaces, is 1.21 eV (127%) under one laboratory's measurement, and has the opposite sign, so which side's band edge is the higher is probably wrong here."], "members": [{"member": "2 H", "note": "In HSE06 these two charges are never the lowest together. In HSE06's charge +4 the passivant has left the vacancy's neighbours, and bonds only to O209 and O126. That charge's energies and levels are those of the open vacancy with the passivant beside it. In HSE06's charge +1 the added atoms are a molecule, H₂, with no bond to the stack. So they don't passivate it, and their binding energy is that molecule's own bond, less the cost of its place there. In HSE06's charge 0 the added atoms are a molecule, H₂, with no bond to the stack. So they don't passivate it, and their binding energy is that molecule's own bond, less the cost of its place there. Bare: In HSE06's charge +2 and +1 the stack has rebonded well beyond the defect, and an atom over 5 Å away has moved by over 1 Å. Its energy and levels include that rearrangement. With the passivant: In charge +2 the atoms ended in different forms in HSE06 and r²SCAN, so part of their difference is one of structure. With the passivant: In HSE06's charge +4 the stack has rebonded well beyond the defect, and an atom over 5 Å away has moved by over 1 Å. Its energy and levels include that rearrangement. With the passivant: In HSE06 the far atoms' potential fits the model of charge +4 poorly, so its correction is less sure.", "HSE06": 4.4, "HISS": 5.05, "TASK": 3.55, "r²SCAN": 3.42}, {"member": "N", "note": "In HSE06 these two charges are never the lowest together. In HSE06's charge +5 the passivant has left the vacancy's neighbours, and bonds only to O256 and O126. The vacancy has itself moved or spread, so that charge's energies and levels include a rearrangement, which the bare defect's may lack. Bare: In HSE06's charge +2 and +1 the stack has rebonded well beyond the defect, and an atom over 5 Å away has moved by over 1 Å. Its energy and levels include that rearrangement. With the passivant: In HSE06 these atoms have left their sites in the clean stack, by up to 2.6 Å: in charge +5, +4 and +3, In35, O224 and O258; in charge +2, In35. The energies and levels of such a charge include that rearrangement. With the passivant: In charge +4 the atoms ended in different forms in HSE06 and r²SCAN, so part of their difference is one of structure. With the passivant: In HSE06's charge +5, +4 and +3 the stack has rebonded well beyond the defect, and an atom over 5 Å away has moved by over 1 Å. Its energy and levels include that rearrangement. With the passivant: In HSE06 the far atoms' potential fits the model of charge +5 and +3 poorly, so its correction is less sure.", "HSE06": 1.36, "HISS": 1.89, "TASK": 0.56, "r²SCAN": 0.48}], "agreement": {"margin": 0.05, "HISS against HSE06": {"on_each_member's_sign": {"agree": 2, "disagree": 0}, "on_each_pair's_order": {"agree": 1, "disagree": 0}, "mean_difference": 0.59, "mean_absolute_difference_as_percent_of_the_mean_size": 20.5, "mean_absolute_difference_in_changes_between_members_as_percent_of_their_mean_size": 3.9}, "TASK against HSE06": {"on_each_member's_sign": {"agree": 2, "disagree": 0}, "on_each_pair's_order": {"agree": 1, "disagree": 0}, "mean_difference": -0.825, "mean_absolute_difference_as_percent_of_the_mean_size": 28.6, "mean_absolute_difference_in_changes_between_members_as_percent_of_their_mean_size": 1.6}, "r²SCAN against HSE06": {"on_each_member's_sign": {"agree": 2, "disagree": 0}, "on_each_pair's_order": {"agree": 1, "disagree": 0}, "mean_difference": -0.93, "mean_absolute_difference_as_percent_of_the_mean_size": 32.3, "mean_absolute_difference_in_changes_between_members_as_percent_of_their_mean_size": 3.3}}}, {"quantity": "the level +1/0 with the passivant, in eV over the valence edge of amorphous InGaZnO₄", "methods_and_checks": ["Plane-wave PAW DFT, with waves that fade out about a cutoff of 510 eV and end at 561, the one k-point (¼, ¼, ¼) and 0.01 eV of Gaussian smearing. The meta-GGA r²SCAN and the screened hybrid HSE06 each relaxed all the atoms, at a fixed lattice. The learned potential PET-MAD proposed the forms. Each defect is in its lowest held charge, and a group such as OH is whole unless a note says otherwise. A layer's band edges are calculated apart, in the same functional on a k-mesh, and lined up by the potential at its inner atoms. They are the bulk material's, and lack a thin layer's confinement, though a monolayer's are those of the lone sheet. A crystal's have r²SCAN's shift from spin–orbit coupling, which nothing else has, and a glass's lie in the tails of its bands. Against 10 measured activation energies of H₂'s reaction with dangling bonds and of the H's loss, with zero-point terms, HSE06 was 0.35 eV off on average (16% of their size). That missed our marks, but beat predicting no change between like cases. The others' mean misses were: HISS 0.36 eV (17%), r²SCAN 0.39 eV (18%). At the Si and Ge of a channel, its barriers counted from H₂ in the gas were on average 0.33 eV too low (21%), and its energies to free an H atom 0.48 eV too high (18%). Some of the measured barriers count from H₂ dissolved in the oxide, which could move that first error by 0.1 eV (6%) either way. Those are all in Si, SiGe, SiC or SiO₂, and no other material's, passivant's or step's energy was checked. r²SCAN's anharmonic X–H stretches were on average 2.6% from 12 measured ones, some of them on free surfaces. That failed our check, as it did no better between like cases than predicting no change. Against 10 measured levels of dangling bonds at Si and SiC under SiO₂, HSE06 was 0.58 eV off on average (28% of the gap). That failed our check, as it did no better between like cases than predicting no change. On Si its +1/0 levels were on average 0.31 eV too low (28%), and its 0/−1 levels 0.13 eV too high (12%). On SiC those of a C adatom over a second-layer C, which may not be the measured centre, were 2.01 eV too high (62%). Against 46 measured levels of main-group defects in bulk crystals, placed in the middle of such stacks' channels, HSE06 gave a value for 43, and was 0.13 eV off on average (7% of the gap). That missed our marks, but beat predicting no change between like cases. Against 24 measured levels of transition metals placed likewise, HSE06 was 0.18 eV off on average (13% of the gap). That passed our check. Against 9 measured levels in insulators, which are less surely assigned, HSE06 gave a value for 7, and was 0.54 eV off on average (8% of the insulator's calculated gap), mostly too low. That missed our marks, but beat predicting no change between like cases. Against 36 measured valence offsets at insulators, HSE06 was 0.73 eV off on average (36% of their size), mostly too low. That missed our marks, but beat predicting no change between like cases. HSE06's isotropic hyperfine couplings were a median of 22% from 9 measured ones. That missed our marks, but beat predicting no change between like cases. For amorphous Al₂O₃ on amorphous InGaZnO₄, the HSE06 barrier for holes from amorphous InGaZnO₄ into amorphous Al₂O₃, as a mean over its interfaces, is 1.21 eV (127%) under one laboratory's measurement, and has the opposite sign, so which side's band edge is the higher is probably wrong here."], "members": [{"member": "2 H", "note": "In HSE06 these two charges are never the lowest together. In HSE06's charge +4 the passivant has left the vacancy's neighbours, and bonds only to O209 and O126. That charge's energies and levels are those of the open vacancy with the passivant beside it. In HSE06's charge +1 the added atoms are a molecule, H₂, with no bond to the stack. So they don't passivate it, and their binding energy is that molecule's own bond, less the cost of its place there. In HSE06's charge 0 the added atoms are a molecule, H₂, with no bond to the stack. So they don't passivate it, and their binding energy is that molecule's own bond, less the cost of its place there. Bare: In HSE06's charge +2 and +1 the stack has rebonded well beyond the defect, and an atom over 5 Å away has moved by over 1 Å. Its energy and levels include that rearrangement. With the passivant: In charge +2 the atoms ended in different forms in HSE06 and r²SCAN, so part of their difference is one of structure. With the passivant: In HSE06's charge +4 the stack has rebonded well beyond the defect, and an atom over 5 Å away has moved by over 1 Å. Its energy and levels include that rearrangement. With the passivant: In HSE06 the far atoms' potential fits the model of charge +4 poorly, so its correction is less sure.", "HSE06": 2.01, "HISS": 2.58, "TASK": 1.27, "r²SCAN": 1.15}, {"member": "N", "note": "In HSE06 these two charges are never the lowest together. In HSE06's charge +5 the passivant has left the vacancy's neighbours, and bonds only to O256 and O126. The vacancy has itself moved or spread, so that charge's energies and levels include a rearrangement, which the bare defect's may lack. Bare: In HSE06's charge +2 and +1 the stack has rebonded well beyond the defect, and an atom over 5 Å away has moved by over 1 Å. Its energy and levels include that rearrangement. With the passivant: In HSE06 these atoms have left their sites in the clean stack, by up to 2.6 Å: in charge +5, +4 and +3, In35, O224 and O258; in charge +2, In35. The energies and levels of such a charge include that rearrangement. With the passivant: In charge +4 the atoms ended in different forms in HSE06 and r²SCAN, so part of their difference is one of structure. With the passivant: In HSE06's charge +5, +4 and +3 the stack has rebonded well beyond the defect, and an atom over 5 Å away has moved by over 1 Å. Its energy and levels include that rearrangement. With the passivant: In HSE06 the far atoms' potential fits the model of charge +5 and +3 poorly, so its correction is less sure.", "HSE06": 1.55, "HISS": 1.89, "TASK": 0.36, "r²SCAN": 0.48}], "agreement": {"margin": 0.05, "HISS against HSE06": {"on_each_member's_sign": {"agree": 2, "disagree": 0}, "on_each_pair's_order": {"agree": 1, "disagree": 0}, "mean_difference": 0.455, "mean_absolute_difference_as_percent_of_the_mean_size": 25.6, "mean_absolute_difference_in_changes_between_members_as_percent_of_their_mean_size": 50.0}, "TASK against HSE06": {"on_each_member's_sign": {"agree": 2, "disagree": 0}, "on_each_pair's_order": {"agree": 1, "disagree": 0}, "mean_difference": -0.965, "mean_absolute_difference_as_percent_of_the_mean_size": 54.2, "mean_absolute_difference_in_changes_between_members_as_percent_of_their_mean_size": 97.8}, "r²SCAN against HSE06": {"on_each_member's_sign": {"agree": 2, "disagree": 0}, "on_each_pair's_order": {"agree": 1, "disagree": 0}, "mean_difference": -0.965, "mean_absolute_difference_as_percent_of_the_mean_size": 54.2, "mean_absolute_difference_in_changes_between_members_as_percent_of_their_mean_size": 45.7}}}]}